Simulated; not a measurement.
{"title": "A matched pair for the selective deposition of Ru: Ru(EtCp)₂, with BuSH as the inhibitor, on Ir(111) and on SiOCH", "precursor": "Ru(EtCp)₂ [bis(ethylcyclopentadienyl)ruthenium]", "inhibitor": "BuSH [butanethiol]", "series": ["Selective deposition: Ru(EtCp)₂ [bis(ethylcyclopentadienyl)ruthenium], after BuSH [butanethiol], on two surfaces. The first is each member in turn, and the second is methylated amorphous SiO₂ (a model of SiOCH), with 2.8 Si–CH₃ and 1.4 OH per nm²"], "method": "Plane-wave PAW DFT, on periodic slabs. Learned potentials quenched any glass and proposed the poses and paths, and r²SCAN+rVV10 refined the lowest, so it gives the structures, bond lengths and charges. The other functionals' energies are single points on those structures, with hybrids only where the slab has a gap. A lower pose or path may exist, and only a few sorts of first reaction were searched. On a layer those were up to three sorts at what is left of the surface, and one attack on the inhibitor.", "known_errors": "Such calculations failed our test of whether they predict a measured selectivity. A kinetic rule, which we fixed beforehand, turned their energies into a call of growth on one surface, on the other, or with no selectivity. It was right for 22 of 50 published cases (44%), where always saying “no selectivity” is right for 25. Of the 25 selective cases it got 6 and had 3 backwards, and it called 9 of the other 25 selective. Where all the functionals agreed it was right for 19 of 38. On 24 further cases it got 11, as does that same guess. This tests the slabs, the energies and that rule together, and says nothing of any one energy's accuracy. The simpler comparisons of rates that are given here weren't tested themselves, and neither they nor the methods' agreement should be read as a forecast of whether or where a film grows. Each surface is one small, ideal patch, which is taken to stay as it is. A rate is that of the most reactive site that was found, however scarce, so a face with few such sites can seem as reactive as one with many. Steps, grain boundaries, dirt, later reactions, the precursor's decomposition in the gas and the growth of nuclei are left out, so a ratio of first steps' rates isn't a film's selectivity. This method's transition states missed our check against measurements: r²SCAN+rVV10 put 18 of 19, mostly of small molecules on silicon and metals, lower against the gas than experiments do, and was off by 0.38 eV on average (76% of their mean size, or 3.7 decades in a rate at 250 °C), and rev-vdW-DF2 by 0.30 eV (59%). A second check judged r²SCAN+rVV10's mean errors by pass marks that we fixed beforehand. Its measurements are mostly of small molecules, and its desorptions mostly of weakly bound ones, near 200 K. The 55 free-energy barriers to desorption from metals were 22% off, mostly too high, which passes, but is no better than guessing one value for all (rev-vdW-DF2 was 30% off, mostly too low, and misses). Without Au and Ag r²SCAN+rVV10's error is 32%, which would miss. The 31 on bare oxides and graphite were 18% off, which passes (rev-vdW-DF2 was 29% off, and misses). The 20 prefactors of desorption were 1.5 decades off, mostly too high, which only just passes, but is no better than guessing one value for all. The 16 free-energy barriers to a first reaction on metals were 26% off, mostly too low, which misses (rev-vdW-DF2 was 26% off, mostly too low, and misses). The 14 free-energy barriers to a layer's decomposition on metals were 51% off, mostly too high, which misses, and is no better than guessing one value for all (rev-vdW-DF2 was 50% off, and misses). The worst was four times too high, in a perfect layer that left its fragments no free site, and 3 more layers gave no value. The 10 chances that a precursor reacts at a collision were 4.2 decades off, too high in 8, which misses, and is no better than guessing one value for all (rev-vdW-DF2 was 4.0 decades off, too high in 8, and misses). About half of those references are our estimates from the dose that saturates a face, whereas the calculation is for its best site. The 12 chances that H₂ or CH₄ reacts at a collision with a metal were 1.6 decades off, too high in 12, which passes (rev-vdW-DF2 was 1.0 decades off, too high in 10, and passes). The 43 full layers' densities were 27% off, which misses. On metals the outcome was right for 42 of 43 molecules that react on heating, and 18 of 27 that leave whole, which misses. Another 5 of its slowest cases hadn't ended. No rate was checked for a precursor of Mo, Ru or Hf, on a native oxide, or for any precursor on a layer. The SiOCH slab may not be in its lowest form. ", "definitions": "Energies are electronic ones, in eV, with no zero-point term. A binding energy, a top and a reaction energy count from the surface and the molecule apart, and are negative where they lie lower. A reaction's top is its highest saddle, or what stands in for one, and its products may lie higher still. Its barrier is that top above the whole molecule's bound state, as it's given. No barrier was searched between that state and the gas or a path's start, so the desorption barrier is taken as the binding's size. A reaction's values are those of the site where its path was followed, and its product may lie lower at another. A table of the fastest reaction's rates takes each method's own fastest at each temperature. But on a layer each reaction's way in from the gas was followed too, and gives the top where it's the harder step. A layer's loss counts from the intact layer, with any co-reactant apart. It's that of one of the better-held molecules, so a weaker one may go sooner, and the last ones later. A method that has no value for it is given r²SCAN+rVV10's in the fates. Those and the uptakes are a freshly dosed layer's, before any co-reactant. A star marks what is bound to the surface, and ·H a molecule or ligand that has taken up a hydrogen.", "rates": {"about": "Rates are by transition-state theory, from each named method's energies on r²SCAN+rVV10's structures, with a value for each temperature. The spread is the range of the methods' logarithms. rev-vdW-DF2 and optB88-vdW are close kin, so their agreement shows little. Gases are ideal, with their translation, rigid rotation, symmetry number and spin. Calculated vibrations are r²SCAN+rVV10's harmonic ones, of the whole molecule and of the surface's light atoms that it engages. A small imaginary one counts as real, and any under 50 cm⁻¹ is raised to that. Estimated vibrations come from a rule of ours, which turns a gas's rigid motions into soft vibrations and is fitted to calculated ones, so their prefactors are only typical ones. On 919 calculated states, most of them outside that fit, it misses the free energy's thermal part by 12% on average (about 13-fold in a rate at 280 °C), and by far more with bulky ligands, so it's shifted to match a like calculated state where there is one. For a bulky precursor that is bonded or reacting on an insulator's layer, that shift instead comes from fits of ours to how tightly its structure is held, made on about 4,000 calculated states. With each face left out in turn, they miss those states' thermal part by 5% on average (about threefold in a rate at 250 °C). They're less sure in the most crowded states, and at a top that is no saddle. On a conductor's layer the same fits are used, and are less sure, since they were made on insulators. They're corrected there by half of their mean miss on the clean face, for that precursor or else for others. Every site is taken to cover 0.2 nm², to match the calculated one, to ignore its neighbours and to trap each molecule that strikes it while it's empty. Desorption follows from that by detailed balance. “At once” marks a constant over kT/h, about 10¹³ s⁻¹, where this theory fails and no spread is given. A reaction's rate is how fast an unreacted site is converted for good, if that were its only reaction. A product can fall back until its by-product leaves, or until a further step uses it up, which is assumed to take a second. Only the time that a site spends unreacted is counted, so a rate can exceed that step's. A layer's group that leaves as a molecule counts as lost only once it's in the gas. An H atom that splits off an arriving molecule on a metal is assumed not to return. The rate includes the wait for a molecule, so it can't exceed the collisions, and methods that all reach that limit may still differ on the barrier. Tunnelling, other conformers and a weakly bound molecule's free gliding are left out, so the spread isn't the whole error. These are single steps on an ideal face, and not rates of growth.", "celsius": [150, 250, 350], "pressures_Pa": {"precursor": 10, "inhibitor": 100}}, "surfaces": {"Ir(111)": {"is": "bare Ir(111)", "work_function_eV": {"r²SCAN+rVV10": 5.63}}, "SiOCH": {"is": "methylated amorphous SiO₂ (a model of SiOCH), with 2.8 Si–CH₃ and 1.4 OH per nm²", "note": "This is one patch of 1.5 nm² of one glass, whose sites differ from each other and from other patches'. It has strained small rings, and hollows about 5 Å deep. Its methyls are all on top, where a real low-k film also has them inside, and often pores.", "slab's_band_edges_from_the_vacuum_eV": {"r²SCAN+rVV10": {"highest_filled": -7.73, "lowest_empty": -1.43}, "HSE06-D3(BJ)": {"highest_filled": -8.57, "lowest_empty": -1.24}}}}, "precursor_on_the_clean_surfaces": {"Ir(111)": {"cell": "1.02 nm², 64 atoms before the gas, 3×3 k-points and 570 eV", "doubts": ["Some of these results are doubtful; see the notes after them."], "whole_molecule": {"held_by": "3 bonds between its Ru and the face's Ir and 4 bonds between its C and the face's Ir", "shortest_distances_Å": {"its Ru to the face's Ir": 2.49, "its C to the face's Ir": 2.1}, "its_most_stretched_bond": "Ru–C, by 109%", "bader_charge_of_the_bound_molecule_e": 0.14, "binding_energy_eV": {"r²SCAN+rVV10": -2.97, "rev-vdW-DF2": -2.46, "optB88-vdW": -2.47, "spread": "0.51 eV (17%)"}, "vibrations": "calculated", "desorption": {"log10_prefactor_per_second_at_250_C": 19.4, "log10_rate_constant_per_second": {"r²SCAN+rVV10": [-16.2, -9.4, -4.8], "rev-vdW-DF2": [-10.1, -4.4, -0.6], "optB88-vdW": [-10.2, -4.5, -0.7], "spread": [6.1, 5.0, 4.2]}}}, "fastest_reaction_by_r²SCAN+rVV10_at_250_C": {"equation": "Ru(EtCp)₂ → C₁₄H₁₇Ru* + H*, by C–H scission", "doubts": ["Some of these results are doubtful; see the notes after them."], "sort": "scission of one of its C–H bonds", "lengths_at_its_top_Å": {"C–H, parting": 1.46}, "bader_charge_of_the_gas's_atoms_at_its_end_e": -0.08, "reaction_energy_eV": {"r²SCAN+rVV10": -2.85, "rev-vdW-DF2": -2.24, "optB88-vdW": -2.22, "spread": "0.63 eV (22%)"}, "vibrations": "calculated and estimated", "log10_prefactor_per_second_at_250_C": 13.3, "notes_on_the_results": {"doubts": ["By r²SCAN+rVV10 at 250 °C its H could return within a second, so its rate holds only if that H is carried off.", "On its path the molecule comes near its periodic image, so the values include that contact.", "Its reaction energy is that of a lower form of the product, to which no way was calculated."]}}, "other_reactions": [{"equation": "Ru(EtCp)₂ → Ru(EtCp)* + EtCp*", "doubts": ["Some of these results are doubtful; see the notes after them."], "r²SCAN+rVV10": {"reaction_energy_eV": -3.47}, "notes_on_the_results": {"doubts": ["One of its bonds parts where no saddle was located, so its saddle is that of another stage.", "On its path the molecule comes near its periodic image, so the values include that contact.", "Its reaction energy is that of a lower form of the product, to which no way was calculated."]}}], "notes_on_the_results": {"doubts": ["The bound molecule comes within 2.5 Å of its periodic image, so its energy includes that contact.", "The bound molecule has a bond far longer than in the gas (Ru–C, by 109%), so it's only loosely called whole. Its binding, and the barriers that count from it, are those of a molecule that has already opened or partly come apart."]}}, "SiOCH": {"cell": "1.45 nm², 109 atoms before the gas, 1×1 k-points and 540 eV", "whole_molecule": {"held_by": "no bond or hydrogen bond, going by distances", "shortest_distances_Å": {"its C to the face's H": 2.1}, "bader_charge_of_the_bound_molecule_e": 0.03, "binding_energy_eV": {"r²SCAN+rVV10": -0.84, "rev-vdW-DF2": -0.77, "optB88-vdW": -1.1, "HSE06-D3(BJ)": -0.97, "ωB97M-V": -0.9, "spread": "0.33 eV (39%)"}, "vibrations": "calculated", "desorption": {"log10_prefactor_per_second_at_250_C": 17.3, "log10_rate_constant_per_second": {"r²SCAN+rVV10": [8.6, 10.3, 11.4], "rev-vdW-DF2": [9.3, 10.9, 11.9], "optB88-vdW": [5.5, 7.8, 9.3], "HSE06-D3(BJ)": [7.0, 9.0, 10.3], "ωB97M-V": [7.8, 9.6, 10.8], "spread": [3.8, 3.1, 2.6]}}}, "fastest_reaction_by_r²SCAN+rVV10_at_250_C": {"equation": "O–H* + Ru(EtCp)₂ → O–Ru(EtCp)* + EtCpH", "doubts": ["Some of these results are doubtful; see the notes after them."], "sort": "exchange of its EtCp with the face's O–H", "lengths_at_its_top_Å": {"O–H, parting": 1.24, "H–C, forming": 1.35, "Ru–O, forming": 2.17}, "reaction_energy_with_the_by_product_in_the_gas_eV": {"r²SCAN+rVV10": 1.98, "rev-vdW-DF2": 1.89, "optB88-vdW": 1.57, "HSE06-D3(BJ)": 1.96, "ωB97M-V": 2.02, "spread": "0.45 eV (23%)"}, "desorption_barrier_of_the_by_product_eV": {"r²SCAN+rVV10": 1.73, "rev-vdW-DF2": 1.62, "optB88-vdW": 1.71, "HSE06-D3(BJ)": 1.57, "ωB97M-V": 1.57, "spread": "0.16 eV (9%)"}, "vibrations": "calculated", "log10_prefactor_per_second_at_250_C": 12.2, "notes_on_the_results": {"doubts": ["A stretch of its way has no located saddle, and a higher one may lie there."]}}}}, "inhibitor_on_the_clean_surfaces": {"Ir(111)": {"cell": "1.02 nm², 64 atoms before the gas, 3×3 k-points and 570 eV", "whole_molecule": {"held_by": "1 bond between its S and the face's Ir", "shortest_distances_Å": {"its S to the face's Ir": 2.31}, "bader_charge_of_the_bound_molecule_e": 0.23, "binding_energy_eV": {"r²SCAN+rVV10": -1.95, "rev-vdW-DF2": -1.65, "optB88-vdW": -1.69, "spread": "0.30 eV (15%)"}, "vibrations": "calculated", "desorption": {"log10_prefactor_per_second_at_250_C": 18.1, "log10_rate_constant_per_second": {"r²SCAN+rVV10": [-4.3, 0.0, 2.9], "rev-vdW-DF2": [-0.8, 2.9, 5.3], "optB88-vdW": [-1.2, 2.5, 5.0], "spread": [3.5, 2.9, 2.4]}}}, "fastest_reaction_by_r²SCAN+rVV10_at_250_C": {"equation": "BuSH → SBu* + H*, by S–H scission", "sort": "scission of its S–H bond", "lengths_at_its_top_Å": {"S–H, parting": 1.67}, "bader_charge_of_the_gas's_atoms_at_its_end_e": -0.12, "reaction_energy_eV": {"r²SCAN+rVV10": -2.78, "rev-vdW-DF2": -2.38, "optB88-vdW": -2.36, "spread": "0.42 eV (15%)"}, "vibrations": "calculated", "log10_prefactor_per_second_at_250_C": 13.0}, "other_reactions": [{"equation": "BuSH → C₄H₉S* + H*, by C–H scission", "doubts": ["Some of these results are doubtful; see the notes after them."], "r²SCAN+rVV10": {"reaction_energy_eV": -2.02}, "notes_on_the_results": {"doubts": ["Its reaction energy is that of a lower form of the product, to which no way was calculated."]}}]}, "SiOCH": {"cell": "1.45 nm², 109 atoms before the gas, 1×1 k-points and 540 eV", "whole_molecule": {"held_by": "1 hydrogen bond between its S and the face's H and 1 hydrogen bond between its H and the face's O", "shortest_distances_Å": {"its S to the face's H": 2.22, "its H to the face's O": 2.27}, "bader_charge_of_the_bound_molecule_e": 0.06, "binding_energy_eV": {"r²SCAN+rVV10": -0.76, "rev-vdW-DF2": -0.75, "optB88-vdW": -0.96, "HSE06-D3(BJ)": -0.87, "ωB97M-V": -0.77, "spread": "0.21 eV (28%)"}, "vibrations": "calculated", "desorption": {"log10_prefactor_per_second_at_250_C": 16.9, "log10_rate_constant_per_second": {"r²SCAN+rVV10": [9.3, 10.8, 11.7], "rev-vdW-DF2": [9.4, 10.8, 11.8], "optB88-vdW": [6.8, 8.8, 10.1], "HSE06-D3(BJ)": [7.9, 9.6, 10.8], "ωB97M-V": [9.1, 10.6, 11.6], "spread": [2.6, 2.0, 1.7]}}}, "fastest_reaction_by_r²SCAN+rVV10_at_250_C": {"equation": "OH* + BuSH → SBu* + H₂O", "sort": "condensation of its S–H with the face's O–H group", "lengths_at_its_top_Å": {"S–H, parting": 1.76, "Si–O, parting": 1.8, "H–O, forming": 1.11, "Si–S, forming": 2.4}, "reaction_energy_with_the_by_product_in_the_gas_eV": {"r²SCAN+rVV10": 0.29, "rev-vdW-DF2": 0.25, "optB88-vdW": 0.14, "HSE06-D3(BJ)": 0.13, "ωB97M-V": 0.24, "spread": "0.16 eV (55%)"}, "desorption_barrier_of_the_by_product_eV": {"r²SCAN+rVV10": 0.32, "rev-vdW-DF2": 0.26, "optB88-vdW": 0.31, "HSE06-D3(BJ)": 0.26, "ωB97M-V": 0.28, "spread": "0.06 eV (19%)"}, "vibrations": "calculated and estimated", "log10_prefactor_per_second_at_250_C": 11.5}, "other_reactions": [{"equation": "BuSH → SBu* + H*, by S–H scission, opening one of the face's Si–O bonds", "r²SCAN+rVV10": {"reaction_energy_eV": -0.4}, "notes_on_the_results": {"doubts": ["At 250 °C its product mostly falls back."]}}]}}, "inhibitor_layers": {"Ir(111)": {"form": "a layer of C₄H₉S from BuSH, held by S–Ir bonds (BuSH → C₄H₉S* + ½ H₂)", "molecules_in_the_cell": 9, "molecules_per_nm2": 5.7, "height_Å": 7.6, "bonds_to_the_face": {"S–Ir": {"for_each_molecule": 2.3, "mean_Å": 2.39}}, "share_of_the_face_hidden_from_above": 0.99, "widest_opening_from_above_Å": 0.5, "widest_opening_with_one_missing_Å": 2.3, "energy_of_adding_the_first_eV": {"r²SCAN+rVV10": -2.4, "rev-vdW-DF2": -2.02, "optB88-vdW": -1.95, "spread": "0.45 eV (19%)"}, "loss_by_heat": {"equation": "C₄H₉S* → C₄H₉* + S*", "doubts": ["Some of these results are doubtful; see the notes after them."], "reaction_energy_eV": {"rev-vdW-DF2": 0.13}, "vibrations": "calculated and estimated", "log10_rate_of_crossing_its_top_per_molecule_per_second": {"r²SCAN+rVV10": [5.5, 7.0, 8.0], "rev-vdW-DF2": [5.6, 7.0, 8.0], "optB88-vdW": [5.1, 6.7, 7.7], "spread": [0.5, 0.3, 0.3]}, "notes_on_the_results": {"doubts": ["By r²SCAN+rVV10 at 250 °C its product mostly falls back, so its rate of crossing is an upper limit on its decomposing by this path.", "In C₄H₉S* → C₄H₉* + S* nothing was followed to the gas. Its products lie where the path ended, which may be far above their lowest places. So the molecule may decompose nearly as fast as it crosses that top.", "The layer is crowded, in that its weakest molecule gains 1.0 eV less than a lone one in r²SCAN+rVV10. Any one molecule's loss can relieve that, so a fast loss may only thin the layer."]}}}, "SiOCH": {"no_layer": "No layer was built, since by r²SCAN+rVV10 the whole molecule leaves within a second even at 100 °C, and no reaction that was found would leave a lasting product within an hour at 1 kPa and up to 400 °C."}}, "precursor_on_a_full_layer": {"Ir(111)": {"note": "These take the layer as given, though r²SCAN+rVV10 doesn't show it to stay at 150 or 250 or 350 °C.", "cell": "1.59 nm², with 226 atoms in the slab and its layer, 2×2 k-points and a cutoff of 570 eV", "whole_molecule": {"held_by": "no bond or hydrogen bond, going by distances", "shortest_distances_Å": {"its H to an inhibitor's H": 2.1}, "height_of_its_Ru_above_the_undisturbed_layer's_highest_heavy_atom_Å": 2.7, "bader_charge_of_the_bound_molecule_e": 0.02, "binding_energy_eV": {"r²SCAN+rVV10": -0.55, "rev-vdW-DF2": -0.41, "optB88-vdW": -0.65, "spread": "0.24 eV (44%)"}, "vibrations": "estimated", "desorption": {"log10_rate_constant_per_second": {"r²SCAN+rVV10": ["at once", "at once", "at once"], "rev-vdW-DF2": ["at once", "at once", "at once"], "optB88-vdW": [11.8, 13.0, "at once"]}}}}}, "precursor_on_a_layer_with_one_molecule_missing": {"Ir(111)": {"note": "These take the layer as given, though r²SCAN+rVV10 doesn't show it to stay at 150 or 250 or 350 °C.", "cell": "1.59 nm², with 212 atoms in the slab and its layer, 2×2 k-points and a cutoff of 570 eV", "whole_molecule": {"held_by": "no bond or hydrogen bond, going by distances", "shortest_distances_Å": {"its H to an inhibitor's H": 2.27}, "height_of_its_Ru_above_the_undisturbed_layer's_highest_heavy_atom_Å": 1.6, "bader_charge_of_the_bound_molecule_e": 0.01, "binding_energy_eV": {"r²SCAN+rVV10": -0.74, "rev-vdW-DF2": -0.57, "optB88-vdW": -0.87, "spread": "0.30 eV (41%)"}, "vibrations": "estimated", "desorption": {"log10_prefactor_per_second_at_250_C": 18.2, "log10_rate_constant_per_second": {"r²SCAN+rVV10": [10.8, 12.2, "at once"], "rev-vdW-DF2": [12.7, "at once", "at once"], "optB88-vdW": [9.2, 10.9, 12.1], "spread": [3.5, null, null]}}}, "fastest_reaction_by_r²SCAN+rVV10_at_250_C": {"equation": "Ru(EtCp)₂ → C₁₄H₁₇Ru* + H*, by C–H scission", "doubts": ["Some of these results are doubtful; see the notes after them."], "sort": "scission of one of its C–H bonds", "lengths_at_its_top_Å": {"C–H, parting": 1.6}, "reaction_energy_eV": {"r²SCAN+rVV10": -0.16, "rev-vdW-DF2": 0.23, "optB88-vdW": -0.09, "spread": "0.39 eV (244%)"}, "vibrations": "estimated", "log10_prefactor_per_second_at_250_C": 12.1, "notes_on_the_results": {"doubts": ["By r²SCAN+rVV10 at 250 °C its H could return within a second, so its rate holds only if that H is carried off."]}}}}, "comparison": {"about": "These are calculated steps on ideal slabs, and no forecast of whether or where a film grows, even where the methods agree. A rule that we built on such steps called 22 of 50 published cases of selective deposition rightly (44%), where always saying “no selectivity” gets 25. What follows comes from the same states as the rates above. The precursor's uptake is how often an empty site gains it for at least a second. Where the bound molecule stays that long, every collision is assumed to count, less any that a calculated saddle before that state turns back. Otherwise it's the collisions times the chance of its likeliest reaction that leaves its central atom there. It has a range where a product can fall back or carry that atom off, or where the whole molecule, if it ignored its neighbours, would fill most sites but leaves within a second, as the further step that uses that state up takes a second or no time. Where r²SCAN+rVV10 has a by-product leave within that second, its calculated exit is the further step, and gives no range. By our own criterion the inhibitor stays where a lone molecule takes the layer's form within 100 s at 100 Pa, and then can't return to the gas within a second. A form that loses an H to a metal, or an acidic one to a bare metallic nitride's N or a metal's adsorbed O (whose hop to the metal is assumed), stays instead unless it's over 0.2 eV uphill in free energy, with that H adsorbed or gone as H₂ at 0.1 Pa, and always where we lack the H's energy. The layer is then taken to be complete, unless heat removes one of its molecules, or takes one over the top of a scission on a metal (other than a β hydrogen's), within a second, which may only thin it, and the precursor then has no rate. Nor has it where a form that wouldn't last crosses such a top, or loses one of two fragments other than H, sooner than it returns to the gas. Otherwise, where no form stays the surface is taken to be clean, though a few molecules may still break there, and where only another form does, whose layer wasn't calculated, the precursor has no rate. A layer is full by our own cut-off on what a further molecule gains, and a missing molecule's site is as it was before the inhibitor came. Further bonds, cross-links and reactions of a molecule's leftover ligands are left out, and only a few sorts of loss were searched. A form that has given off a by-product is assumed not to return, though on a hydroxylated oxide it might, by taking a neighbouring OH's proton.", "the_inhibitor's_fate": {"Ir(111)": {"r²SCAN+rVV10": ["thins or decomposes", "thins or decomposes", "thins or decomposes"], "rev-vdW-DF2": ["thins or decomposes", "thins or decomposes", "thins or decomposes"], "optB88-vdW": ["thins or decomposes", "thins or decomposes", "thins or decomposes"]}, "SiOCH": {"r²SCAN+rVV10": ["reacts too slowly to stay", "reacts too slowly to stay", "reacts too slowly to stay"], "rev-vdW-DF2": ["reacts too slowly to stay", "reacts too slowly to stay", "reacts too slowly to stay"], "optB88-vdW": ["reacts too slowly to stay", "reacts too slowly to stay", "reacts too slowly to stay"], "HSE06-D3(BJ)": ["reacts too slowly to stay", "reacts too slowly to stay", "reacts too slowly to stay"], "ωB97M-V": ["reacts too slowly to stay", "reacts too slowly to stay", "reacts too slowly to stay"]}}, "log10_of_the_precursor's_uptake_on_Ir(111)_over_that_on_SiOCH": {"without the inhibitor": {"r²SCAN+rVV10": ["18.8 to 22.8", 18.6, 15.6], "rev-vdW-DF2": ["19.1 to 22.0", 17.8, 15.0], "optB88-vdW": ["14.4 to 18.1", 14.7, 12.4], "spread": [4.7, 3.9, 3.2]}}, "at_250_C": {"without the inhibitor": "By r²SCAN+rVV10, on Ir(111) the precursor binds by 3.0 eV and stays, and is assumed to be taken up at every collision, which is an upper limit, as any barrier on its way in is left out. On Ir(111) its bound state already has a bond far longer than in the gas, and so is partly reacted. On SiOCH the precursor is taken up by reacting (O–H* + Ru(EtCp)₂ → O–Ru(EtCp)* + EtCpH), at under 10^-10 s⁻¹. On SiOCH part of that reaction's way has no calculated top, so the rate may be too high. Its calculated uptake is at least tenfold faster on Ir(111) by all 3 methods."}}, "run_times": {"about": "Measured hours of all the calculations that this pair draws on, most of which other records share. A card is a GPU.", "programs": ["dft", "dft", "PET-MAD-S 1.6.0", "dft-python", "simple-dftd3 1.7"], "r²SCAN+rVV10": {"core_hours": 2703.71, "card_hours": 0.04}, "rev-vdW-DF2": {"core_hours": 327.97}, "optB88-vdW": {"core_hours": 371.6}, "HSE06-D3(BJ)": {"core_hours": 0.17, "card_hours": 0.06}, "ωB97M-V": {"core_hours": 0.43, "card_hours": 0.14}, "searches, and other runs": {"core_hours": 856.77, "card_hours": 0.19}}}